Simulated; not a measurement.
{"film": "amorphous In–Ga oxide (In:Ga = 3:1)", "defect": "one H in an oxygen vacancy", "method": "Plane-wave PAW DFT in our DFT code, at the one k-point (¼, ¼, ¼) and at the film's own fixed lattice. r²SCAN found the structures, with the middle of a smooth cutoff at 330 eV in the searches and then at 540 eV. HSE06, DD-PBE0 and HISS are single points at those structures, at 510 eV. DD-PBE0 has 1/ε∞ = 0.255 of exact exchange, by the film's calculated ε∞, and HISS is a double range-separated hybrid. An even number of electrons was relaxed without spin, and then tested for a lower magnetic state in r²SCAN, but in the hybrids only at saddles with a narrow gap. \"HSE06, relaxed\" is no single point, but has each structure converged again in HSE06. At each charge DFT relaxed starting structures about the site, and for a full shell that stayed there a learned potential proposed more. The lowest form at the site was taken, which needn't be the lowest in the cell. Where hops were searched, it then settled, step by step, into any lower minimum that it reaches with its electrons kept, either over less than 0.2 eV or, if that minimum is no hop away, by a way no higher than its lowest hop. Values are for the settled form unless they say otherwise. Only forms with the H on metal were searched, and a hydroxyl beside trapped electrons may lie lower. Further electrons count as the defect's if a metal within 4.2 Å of the H has a good share of them, so their trap may be a new bond beside it. Some starts at −1 moved metals or an O by 1 to 3 Å to make room for one, and how fast such a form arises is unknown. The learned potential followed up only the first round of those starts, and only where that gave a new or lower form. A formation energy has the Fermi level at the conduction edge, counts O from ½O₂ and H from ½H₂ at rest, and has Kumagai and Oba's correction for a charge's images. A level (q/q′) is the Fermi level at which those charges tie. Levels are counted from the same method's conduction edge in the perfect cell, with its atoms at rest, so a negative one is in the gap and a positive one in the band. A hop moves an O or H by over 1.5 Å to another site, or changes what an H is bonded to. It keeps any trapped electrons at every minimum and saddle on its way, and in r²SCAN has a barrier back of at least 0.15 eV. Its barrier is r²SCAN's highest saddle over the start, with no zero-point energy or correction for images. Where it has several, those within 0.1 eV of that one were tested too, and some lower ones, as where its prefactor is large. Its rate adds the waiting time over any of them that lengthens the wait by a quarter or more in some method. An untested one may still be the slowest. A rate is along that one way, and counts no time in any minimum but the start. A hop's end may fall further. A single hop may be undone, so these aren't the activation energies of diffusion. Rates are from harmonic transition-state theory with quantum modes and no thermal expansion, times Skodje and Truhlar's tunnelling factor for a parabolic barrier. A prefactor is one saddle's rate divided by exp(−barrier/kT), so it includes the zero-point energy, which the barrier leaves out. Every method's rate has r²SCAN's prefactor, in which any other mode within 15 cm⁻¹ of zero counts as 15. A site that has no such form, as one that traps nothing, has no value. A hop is a site's lowest of its sort in r²SCAN, even where the defect would sooner ionise. A site has no value where none of that sort was converged, and may have none where its search suggests a lower one, so those that have one needn't be typical. Nor has it one in a method in which the hop is shallow, with a filled level at its start or a counted saddle over the conduction edge or within 0.3 eV of it. Two sites of a cell that give the same values, as where they lead to one form, count once. Each quantity is over the sites that have it in all the methods shown, and a method that lacks over a fifth of its sites isn't shown. Sites are grouped by the metals about the vacant site, the hydroxyl's O or the hydride, and for a level about the O that was taken out.", "film's_making": "The film is modelled by 8 cubic, periodic and stoichiometric cells of 180 atoms, with no surface and no hydrogen of their own. A learned potential cooled each from a melt, at 10 K/ps from 1,900 to 700 K, at no pressure. r²SCAN relaxed the cells to zero pressure, though a cube keeps a shear stress of about 1 GPa, and aged them: it put a vacancy (neutral, and +2) or a proton at each O, or a hydride beside each metal atom, relaxed, undid that and relaxed again, and kept any form that was over 0.04 eV lower with no O–O or metal–metal bond. A wider search can still find lower ones. A sputtered or ALD film isn't made so, and its structure may differ.", "known_errors": {"levels": "At 34 sites r²SCAN's search was repeated with twice the effort and another seed. Of their 60 forms, 49 kept their energy within 0.05 eV. Seven came out lower, by up to 0.4 eV (about 30% of r²SCAN's gap), and four higher, by up to 0.75. Forms in five compositions were relaxed again in cells eight times as large, in r²SCAN at the lower cutoff and with no new search. Some bare vacancies then gave their electrons to the band, and fell by 0.4 to 1.5 eV (30% of r²SCAN's gap or more), so the small cell can hold forms that a film wouldn't. They were all three neutral ones whose filled level lay within 0.3 eV of the conduction edge, three of 13 from there to 0.7, and seven of nine at +1 within 0.6, but none of 13 deeper forms. With electrons kept at the defect, 39 levels moved by 0.05 eV (root mean square; 4% of that gap), and 81 formation energies by 0.06, but 20 others, in which more than five atoms move over 0.5 Å, by 0.18 (15%). At the same structures, 16 r²SCAN levels differed in VASP by 0.04 eV, and 40 formation energies by 0.07 (root mean squares; 3 and 5% of the gap). From each method's conduction edge, 29 levels lay on average 0.57 eV higher in r²SCAN than in the RPA with G₀W₀'s edge, and 0.40 higher in HSE06 (19 and 14% of G₀W₀'s gap). DD-PBE0's and HISS's differed from the RPA's by 2 and 5% of it (root mean squares), though their gaps are 17% wider. Those tests were made before starts that rearrange the film were added at −1. With about twice the starts, that form's energy then stayed within 0.05 eV at 11 of 16 sites, fell at two, by up to 0.7 eV (about half of r²SCAN's gap), and rose at three, by up to 0.5. In cells eight times as large, 20 forms with two electrons trapped beside one H were relaxed again too. Five of the nine whose filled level lay over r²SCAN's conduction edge or within 0.3 eV of it gave them to the band, but none of 11 deeper ones. With their electrons kept, their levels moved by 0.05 eV (root mean square; 3% of r²SCAN's gap). ", "hops": "At 34 sites r²SCAN's search was repeated with twice the effort and another seed. Of their 50 lowest barriers, 37 stayed within 0.05 eV. The rest moved by a median of 24%, and three several-fold, mostly as the defect began in another form. At the full cutoff and with opposite finite differences, 12 hops' r²SCAN prefactors moved by 0.08 of a decade (root mean square; 20%), but the harmonic approximation itself wasn't tested. Converged again in cells eight times as large, in r²SCAN at the lower cutoff, 61 barriers moved by 0.10 eV (root mean square; 12% of their mean), and most where the defect rearranges the film widely. Nine more had saddles whose filled level lay over r²SCAN's conduction edge or within 0.3 eV of it, and at least four of those ionised. Even with their electrons kept at the defect, the nine fell by 25% on average (17% in HSE06 at those structures), and two by over 75%. At the same structures, 31 r²SCAN barriers differed in VASP by 0.05 eV (root mean square; 6%). Against the RPA at the same structures, 36 barriers of defects with H were on average 12% lower in r²SCAN, and 7 to 8% in HSE06 and DD-PBE0, while HISS's scattered by 12%. For 24 of bare vacancies, the root mean square difference was 5% in HSE06 and DD-PBE0, 10% in r²SCAN and 14% in HISS."}, "lab_check": {"levels": "We found no measured thermodynamic level or formation energy of this defect in an amorphous film, so those and their trends with composition are unchecked. In crystalline ZnO, r²SCAN makes H on an O site a shallow donor, as is observed. Five of hydrogen's harmonic wavenumbers in crystalline ZnO and In₂O₃ were 5.3% from measured ones in r²SCAN (root mean square, with the stretches' anharmonicity taken out), which just misses our bar of 5%. This defect's two were 8% low and 5% high. HSE06's gap of amorphous InGaZnO₄ is 21% under measured ones, and DD-PBE0's and HISS's are 8 to 9% over.", "hops": "We found no measured barrier or rate that is known to be this defect's, so these values are unchecked. Models of films' anneals and transistors' drift that were built on like calculations have missed their tests against measurements."}, "density_g/cm³": 6.51, "sites": "24 in 8 cells, each chosen at random, apart from its cell's others", "mean_gap_eV": {"r²SCAN": 1.3, "HSE06": 2.27, "DD-PBE0": 3.01, "HISS": 3.22, "HSE06, relaxed": 2.33}, "sites_that_trap_no_further_electrons_in_r²SCAN,_which_alone_searched_them": 0, "other_sites_by_their_stable_charge_at_the_conduction_edge,_before_any_hop": {"r²SCAN": {"+1": 24}, "HSE06": {"+1": 24}, "DD-PBE0": {"+1": 24}, "HISS": {"+1": 23, "−1": 1}, "HSE06, relaxed": {"+1": 20}}, "sites_whose_lowest_way_out_found_in_r²SCAN_is_to_ionise,_by_charge": {"+1": 5}, "the level (+1/−1) from the conduction edge, in eV": {"sites": 20, "mean": {"r²SCAN": 1.22, "HSE06": 1.07, "DD-PBE0": 0.75, "HISS": 0.78, "HSE06, relaxed": 1.02}, "standard_deviation": {"r²SCAN": 0.35, "HSE06": 0.37, "DD-PBE0": 0.37, "HISS": 0.42, "HSE06, relaxed": 0.38}, "least": {"r²SCAN": 0.66, "HSE06": 0.34, "DD-PBE0": 0.02, "HISS": -0.18, "HSE06, relaxed": 0.25}, "most": {"r²SCAN": 1.88, "HSE06": 1.74, "DD-PBE0": 1.43, "HISS": 1.54, "HSE06, relaxed": 1.71}, "HSE06's_mean_by_the_metals": {"In3Ga": "1.05 at 10 sites", "In4": "1.17 at 6 sites"}, "note": "At 2 of the film's sites the form at charge −1 lies over 1 eV above another trap that its search found, and such sites raise the mean. At 15 of those 20 sites it rests on a form that is shallow in r²SCAN, with a filled level over the conduction edge or within 0.3 eV of it, and half or more of such forms ionised in a larger cell."}, "the level (+1/−1) from the conduction edge once each charge has made the most downhill of its lowest few hops, if any, in eV": {"sites": 20, "mean": {"r²SCAN": 1.39, "HSE06": 1.27, "DD-PBE0": 0.95, "HISS": 0.94, "HSE06, relaxed": 1.22}, "standard_deviation": {"r²SCAN": 0.32, "HSE06": 0.35, "DD-PBE0": 0.35, "HISS": 0.39, "HSE06, relaxed": 0.36}, "least": {"r²SCAN": 0.78, "HSE06": 0.6, "DD-PBE0": 0.29, "HISS": 0.29, "HSE06, relaxed": 0.55}, "most": {"r²SCAN": 2.1, "HSE06": 2.07, "DD-PBE0": 1.75, "HISS": 1.79, "HSE06, relaxed": 2.03}, "HSE06's_mean_by_the_metals": {"In3Ga": "1.30 at 10 sites", "In4": "1.29 at 6 sites"}, "note": "At 2 of the film's sites the form at charge −1 lies over 1 eV above another trap that its search found, and such sites raise the mean. At 15 of those 20 sites it rests on a form that is shallow in r²SCAN, with a filled level over the conduction edge or within 0.3 eV of it, and half or more of such forms ionised in a larger cell."}, "the formation energy at charge +1, in eV": {"sites": 22, "mean": {"r²SCAN": 2.94, "HSE06": 2.9, "DD-PBE0": 3.23, "HISS": 3.53, "HSE06, relaxed": 2.93}, "standard_deviation": {"r²SCAN": 0.36, "HSE06": 0.39, "DD-PBE0": 0.39, "HISS": 0.45, "HSE06, relaxed": 0.39}, "least": {"r²SCAN": 2.34, "HSE06": 2.26, "DD-PBE0": 2.59, "HISS": 2.77, "HSE06, relaxed": 2.3}, "most": {"r²SCAN": 3.69, "HSE06": 3.62, "DD-PBE0": 3.97, "HISS": 4.39, "HSE06, relaxed": 3.64}, "HSE06's_mean_by_the_metals": {"In3Ga": "3.07 at 10 sites", "In4": "2.69 at 6 sites", "InGa2": "3.02 at 3 sites"}}, "the formation energy at charge −1, in eV": {"sites": 21, "mean": {"r²SCAN": 5.38, "HSE06": 5.02, "DD-PBE0": 4.72, "HISS": 5.06, "HSE06, relaxed": 4.96}, "standard_deviation": {"r²SCAN": 0.6, "HSE06": 0.64, "DD-PBE0": 0.64, "HISS": 0.72, "HSE06, relaxed": 0.65}, "least": {"r²SCAN": 4.37, "HSE06": 4.1, "DD-PBE0": 3.8, "HISS": 3.89, "HSE06, relaxed": 4.06}, "most": {"r²SCAN": 6.89, "HSE06": 6.57, "DD-PBE0": 6.27, "HISS": 6.75, "HSE06, relaxed": 6.53}, "HSE06's_mean_by_the_metals": {"In3Ga": "5.16 at 10 sites", "In4": "5.02 at 6 sites"}, "note": "At 2 of the film's sites the form at charge −1 lies over 1 eV above another trap that its search found, and such sites raise the mean. At 16 of those 21 sites it rests on a form that is shallow in r²SCAN, with a filled level over the conduction edge or within 0.3 eV of it, and half or more of such forms ionised in a larger cell."}, "the trapped electrons' Kohn–Sham level, where it's the highest filled one, at charge −1, from the conduction edge, in eV": {"sites": 21, "mean": {"r²SCAN": -0.07, "HSE06": -0.56, "DD-PBE0": -1.24, "HISS": -1.04, "HSE06, relaxed": -0.73}, "standard_deviation": {"r²SCAN": 0.29, "HSE06": 0.36, "DD-PBE0": 0.37, "HISS": 0.44, "HSE06, relaxed": 0.32}, "least": {"r²SCAN": -0.74, "HSE06": -1.38, "DD-PBE0": -2.09, "HISS": -2.01, "HSE06, relaxed": -1.5}, "most": {"r²SCAN": 0.39, "HSE06": 0.04, "DD-PBE0": -0.58, "HISS": -0.21, "HSE06, relaxed": -0.24}, "HSE06's_mean_by_the_metals": {"In3Ga": "-0.57 at 10 sites", "In4": "-0.47 at 6 sites"}, "note": "It leaves out any site whose level is buried in the valence band in one of these methods, and so may be too shallow. At 16 of those 21 sites it rests on a form that is shallow in r²SCAN, with a filled level over the conduction edge or within 0.3 eV of it, and half or more of such forms ionised in a larger cell."}, "the energy of filling the same site's vacancy from H₂, from charge 0 to +1, for each H and with electrons at the conduction edge, in eV": {"sites": 17, "mean": {"r²SCAN": -0.7, "HSE06": -0.52, "DD-PBE0": -0.22, "HISS": -0.37, "HSE06, relaxed": -0.46}, "standard_deviation": {"r²SCAN": 0.2, "HSE06": 0.21, "DD-PBE0": 0.21, "HISS": 0.25, "HSE06, relaxed": 0.21}, "least": {"r²SCAN": -1.13, "HSE06": -0.94, "DD-PBE0": -0.65, "HISS": -0.83, "HSE06, relaxed": -0.89}, "most": {"r²SCAN": -0.38, "HSE06": -0.1, "DD-PBE0": 0.2, "HISS": 0.17, "HSE06, relaxed": -0.05}, "HSE06's_mean_by_the_metals": {"In3Ga": "-0.51 at 7 sites", "In4": "-0.51 at 5 sites", "InGa2": "-0.44 at 3 sites"}}, "the energy of filling the same site's vacancy from H₂, from charge +2 to +1, for each H and with electrons at the conduction edge, in eV": {"sites": 19, "mean": {"r²SCAN": 0.12, "HSE06": 0.03, "DD-PBE0": -0.3, "HISS": -0.38, "HSE06, relaxed": 0.0}, "standard_deviation": {"r²SCAN": 0.44, "HSE06": 0.5, "DD-PBE0": 0.5, "HISS": 0.61, "HSE06, relaxed": 0.49}, "least": {"r²SCAN": -0.63, "HSE06": -0.91, "DD-PBE0": -1.25, "HISS": -1.63, "HSE06, relaxed": -0.93}, "most": {"r²SCAN": 0.91, "HSE06": 0.84, "DD-PBE0": 0.53, "HISS": 0.77, "HSE06, relaxed": 0.82}, "HSE06's_mean_by_the_metals": {"In3Ga": "0.10 at 8 sites", "In4": "0.09 at 5 sites", "InGa2": "0.14 at 3 sites"}}, "the barrier of the lowest hop found at charge +1 (from H on metal to a hydroxyl), in eV": {"sites": 21, "mean": {"r²SCAN": 1.13, "HSE06": 1.18, "DD-PBE0": 1.19, "HISS": 1.4, "HSE06, relaxed": 1.18}, "standard_deviation": {"r²SCAN": 0.36, "HSE06": 0.38, "DD-PBE0": 0.38, "HISS": 0.44, "HSE06, relaxed": 0.37}, "least": {"r²SCAN": 0.57, "HSE06": 0.57, "DD-PBE0": 0.59, "HISS": 0.69, "HSE06, relaxed": 0.58}, "most": {"r²SCAN": 2.01, "HSE06": 2.06, "DD-PBE0": 2.09, "HISS": 2.35, "HSE06, relaxed": 2.04}, "HSE06's_mean_by_the_metals": {"In3Ga": "1.16 at 10 sites", "In4": "1.26 at 5 sites", "InGa2": "0.88 at 3 sites"}, "note": "In r²SCAN the defect would probably ionise first at 4 of them."}, "log10 of the rate per second of the lowest hop found at charge +1 (from H on metal to a hydroxyl), at 100 °C": {"sites": 21, "mean": {"r²SCAN": -0.9, "HSE06": -1.5, "DD-PBE0": -1.7, "HISS": -4.5, "HSE06, relaxed": -1.5}, "standard_deviation": {"r²SCAN": 4.6, "HSE06": 4.7, "DD-PBE0": 4.8, "HISS": 5.4, "HSE06, relaxed": 4.6}}, "log10 of the rate per second of the lowest hop found at charge +1 (from H on metal to a hydroxyl), at 250 °C": {"sites": 21, "mean": {"r²SCAN": 3.1, "HSE06": 2.7, "DD-PBE0": 2.5, "HISS": 0.5, "HSE06, relaxed": 2.7}, "standard_deviation": {"r²SCAN": 3.2, "HSE06": 3.3, "DD-PBE0": 3.3, "HISS": 3.8, "HSE06, relaxed": 3.2}}, "log10 of the rate per second of the lowest hop found at charge +1 (from H on metal to a hydroxyl), at 400 °C": {"sites": 21, "mean": {"r²SCAN": 5.3, "HSE06": 5.0, "DD-PBE0": 4.9, "HISS": 3.3, "HSE06, relaxed": 5.0}, "standard_deviation": {"r²SCAN": 2.4, "HSE06": 2.5, "DD-PBE0": 2.5, "HISS": 2.8, "HSE06, relaxed": 2.4}}, "the barrier of the lowest hop found at charge +1 (H moves among the metals), in eV": {"sites": 14, "mean": {"r²SCAN": 1.63, "HSE06": 1.59, "DD-PBE0": 1.6, "HISS": 1.64, "HSE06, relaxed": 1.59}, "standard_deviation": {"r²SCAN": 0.56, "HSE06": 0.54, "DD-PBE0": 0.54, "HISS": 0.57, "HSE06, relaxed": 0.54}, "least": {"r²SCAN": 0.79, "HSE06": 0.77, "DD-PBE0": 0.77, "HISS": 0.72, "HSE06, relaxed": 0.75}, "most": {"r²SCAN": 2.46, "HSE06": 2.43, "DD-PBE0": 2.44, "HISS": 2.57, "HSE06, relaxed": 2.41}, "HSE06's_mean_by_the_metals": {"In3Ga": "1.54 at 7 sites", "InGa2": "1.12 at 3 sites"}, "note": "In r²SCAN the defect would probably ionise first at 3 of them."}, "log10 of the rate per second of the lowest hop found at charge +1 (H moves among the metals), at 100 °C": {"sites": 14, "mean": {"r²SCAN": -9.0, "HSE06": -8.6, "DD-PBE0": -8.6, "HISS": -9.3, "HSE06, relaxed": -8.6}, "standard_deviation": {"r²SCAN": 7.7, "HSE06": 7.4, "DD-PBE0": 7.4, "HISS": 7.7, "HSE06, relaxed": 7.4}}, "log10 of the rate per second of the lowest hop found at charge +1 (H moves among the metals), at 250 °C": {"sites": 14, "mean": {"r²SCAN": -2.7, "HSE06": -2.4, "DD-PBE0": -2.4, "HISS": -2.9, "HSE06, relaxed": -2.4}, "standard_deviation": {"r²SCAN": 5.5, "HSE06": 5.3, "DD-PBE0": 5.3, "HISS": 5.5, "HSE06, relaxed": 5.3}}, "log10 of the rate per second of the lowest hop found at charge +1 (H moves among the metals), at 400 °C": {"sites": 14, "mean": {"r²SCAN": 0.8, "HSE06": 1.1, "DD-PBE0": 1.0, "HISS": 0.7, "HSE06, relaxed": 1.1}, "standard_deviation": {"r²SCAN": 4.3, "HSE06": 4.2, "DD-PBE0": 4.2, "HISS": 4.3, "HSE06, relaxed": 4.1}}}